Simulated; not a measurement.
{"formula": "Rb3PbMn2Br9", "space_group": "P-3m1", "property": "magnetic ordering temperature, exchange couplings and magnons", "method": {"name": "r²SCAN+U+rVV10 (U = 1.7 eV on Mn) fit to collinear orders' energies, with a classical Monte Carlo", "program": "The DFT code and UppASD 6.0.2", "known_error": "On oxides and fluorides with a U it was mostly too low, and came within a quarter of the measured ordering temperature for 7 of 9 in our first test but only 1 of 11 in a second, where it gave 0.1 to 2 times the measured one, and it was far too high for a ferromagnetic iodide."}, "notes": ["The couplings are from the energies of collinear orders, with the relaxed crystal held. 10 runs were made, in cells of up to 30 atoms. The k-meshes have 9 to 18 points.", "The Curie–Weiss temperature is much rougher than an ordering temperature, and can have the wrong sign where couplings compete.", "With the same couplings, quantum spins S would have mean-field and Curie–Weiss temperatures (S + 1)/S times as large as these classical ones.", "With a U the couplings and magnons may still be too strong. Classical spins order too low, which can hide that in the temperature.", "The values leave out spin–orbit coupling.", "The remaining notes are on the crystal's structure and ground state.", "In our tests on five chlorides and bromides, the gap in r²SCAN with a U was up to 1.5 eV too narrow.", "With spin–orbit coupling a gap in r²SCAN+U+rVV10 is usually too narrow, so it needn't be nearer the real one than the gap without.", "r²SCAN+U+rVV10 can choose the wrong magnetic order, or give one to a crystal that really has none."], "caution": "Some of these results are doubtful; see the notes after them.", "values": {"neel_temperature_K": null}, "structure": {"cell": {"a": 7.74, "c": 9.637}, "sites": [["Rb", "1a", 0, 0, 0], ["Rb", "2d", "1/3", "2/3", 0.318], ["Pb", "1b", 0, 0, 0.5], ["Mn", "2d", "1/3", "2/3", 0.8453], ["Br", "3e", 0.5, 0, 0], ["Br", "6i", 0.1738, 0.8262, 0.6839]], "relaxed_in": "r²SCAN+U+rVV10 (U = 1.7 eV on Mn)", "starting_structure": "a calculated one from the Alexandria database"}, "ground_state": {"method": "r²SCAN+U+rVV10", "program": "dft", "energy_above_hull_meV_per_atom": 45, "magnetic_order": "antiferromagnetic"}, "notes_on_the_results": {"notes": ["The fit is too poor for any of the figures below to be given as a value. Such a misfit comes from couplings of more than two spins, from orbitals that are filled differently in different orders, or from longer couplings than could be fitted.", "They are fitted to E = −Σ J e·e over pairs of unit vectors, so a positive J favours parallel spins. There are 3 couplings, out to 8.0 Å, which take in those of longer bonds. Of the couplings, 1 is too small to tell from none, and taken as none. The fit misses the energies by 1.1 meV per spin, where those energies span 14 meV per spin. The spins are Mn 5.0 μB, by the orders' net moments.", "The chief couplings in meV, each with the first atom's number of such neighbours and how their spins lie: Mn–Mn −3.95 (3 at 5.37 Å, opposed), −0.66 (3 at 8.02 Å, opposed).", "All of one atom's couplings add up to: Mn +13.8 meV. In such a sum each counts as positive where it favours this order. In the model, parallel spins lie 14 meV per spin above this order, with the structure held.", "In the model this order is stable against every small turn, so no spiral, canting or other order lies lower.", "In a classical Monte Carlo (UppASD) it orders at 34 K, against 53 K in mean field. The Curie–Weiss temperature is −53 K for these classical spins.", "Magnons, by UppASD's linear spin-wave theory without anisotropy: their band is 5.5 meV wide, and long waves travel at 2.8 km/s.", "The remaining notes are on the crystal's structure and ground state.", "In rougher runs, whose k-points may differ, another magnetic order lies only 1.6 meV per Mn above the one that is given, and has a gap in r²SCAN+U+rVV10 that is about 0.4 eV narrower."]}, "run_times": {"this_property": ["r²SCAN+U+rVV10 single point, 2 runs (15 atoms, 18 k-points, spin-polarised): 29 to 40 s each on 4 vCPUs (Intel Xeon).", "r²SCAN+U+rVV10 single point, 8 runs (30 atoms, spin-polarised): from 12 s (9 k-points) to 24 s (12 k-points) on 16 vCPUs (Intel Xeon), summing to 2.2 min.", "UppASD, classical Heisenberg Monte Carlo temperature scan with the model's ground state and spin waves (2 spins and 6 couplings per cell, supercells of some thousands of spins): 21 s on 16 vCPUs (AMD EPYC).", "Together these used 46 vCPU-minutes."]}}